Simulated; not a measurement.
{"formula": "NiPdO", "space_group": "P4/mmm", "property": "relaxed structure and formation energy", "method": {"name": "r²SCAN", "program": "dft", "known_error": "On oxides and halides in our tests, it missed measured formation enthalpies by 0.07 eV per atom and volumes by 1% on average. Its competing phases and elements may have used any of our builds. Put on one zero, their energies agreed within 0.13 meV per atom in nine of ten, but about one magnetic run in fifty ended in another state."}, "notes": ["DFT took every step of the relaxation. No distortion of lower symmetry was looked for, except any that an order of spins or orbitals brings, so the crystal may be unstable against one.", "The hull is built from a list of measured and predicted phases of these elements, in the same method. Most of those were relaxed by a learned potential and then loosely by DFT, which in a few left the potential's cell as it was.", "In our tests the cohesive energies of 22 transition metals missed by 0.4 eV per atom on average, and a compound carries its elements' errors in proportion.", "The states at the Fermi level are averaged over about 0.1 eV.", "Our list of phases has no other structure of this formula, so none was compared.", "Without a U, r²SCAN can turn an insulating oxide or halide with moments into a metal.", "r²SCAN can give a metal moments that are too large, or that the real one lacks, and can choose the wrong order."], "caution": "Some of these results are doubtful; see the notes after them.", "structure": {"cell": {"a": 2.841, "c": 4.298}, "sites": [["Ni", "1a", 0, 0, 0], ["Pd", "1d", 0.5, 0.5, 0.5], ["O", "1c", 0.5, 0.5, 0]], "relaxed_in": "r²SCAN", "before_relaxation": {"source": "a calculated one from the Alexandria database", "space_group": "Cmcm", "cell": {"a": 9.785, "b": 7.918, "c": 3.965}, "sites": [["Ni", "8g", 0.2432, 0.1206, 0.25], ["Pd", "4c", 0, 0.3653, 0.25], ["Pd", "4c", 0, 0.8863, 0.25], ["O", "8g", 0.2109, 0.3703, 0.25]]}}, "values": {"formation_energy_eV_per_atom": -0.437, "energy_above_hull_meV_per_atom": 341, "cohesive_energy_eV_per_atom": 4.3, "band_gap_eV": 0.0, "states_at_fermi_level_per_eV_per_atom": 0.4, "unenhanced_sommerfeld_coefficient_mJ_per_K2_per_mol_of_atoms": 0.94, "density_g_per_cm3": 8.67, "volume_Å3_per_atom": 11.56, "magnetic_order": "antiferromagnetic", "kind_of_order_is_decided_in_this_method": true, "net_moment_μB_per_formula_unit": 0.0, "dimensions_of_bonding": 3, "is_polar": false, "nearest_neighbours_Å": {"Ni–O": 2.01, "Pd–O": 2.15}, "neighbours": {"Ni": "4 O at 2.01 Å [NiO₄ square]", "Pd": "2 O at 2.15 Å (180° apart) and 4 Pd at 2.84 Å", "O": "4 Ni at 2.01 Å and 2 Pd at 2.15 Å [ONi₄Pd₂ octahedron]"}, "shortest_distances_of_other_pairs_Å": {"Ni–Ni": 2.84, "Ni–Pd": 2.94}, "lowest_mixture_of_other_formulas": [{"formula": "NiO", "space_group": "Fm-3m", "share_of_atoms": 0.667, "formation_energy_eV_per_atom": -1.167, "structure_is_from": "the Materials Project"}, {"formula": "Pd", "share_of_atoms": 0.333}], "energy_above_that_mixture_meV_per_atom": 341, "lower_form_from_a_second_start": {"space_group": "Cmcm", "cell": {"a": 10.638, "b": 8.895, "c": 3.027}, "sites": [["Ni", "8g", 0.2013, 0.1268, 0.25], ["Pd", "4c", 0, 0.3706, 0.25], ["Pd", "4c", 0, 0.8807, 0.25], ["O", "8g", 0.1879, 0.3515, 0.25]]}}, "notes_on_the_results": {"notes": ["The crystal's relaxation began in space group Cmcm with 12 atoms in the primitive cell, and ended within 0.03 Å of the higher symmetry of space group P4/mmm.", "Through its 4 O, Ni shares edges with 4 Ni, and corners with 4 Ni (Ni–O–Ni 180°). That count leaves out Pd.", "Started from a learned potential's guess instead, DFT relaxes the crystal into another form, with space group Cmcm and 11.93 Å³ per atom, which is 23 meV per atom lower, and which the energy above the hull doesn't count. That form is antiferromagnetic, with moments of up to 1.33 μB within atomic spheres.", "Neighbours in that form: Ni has 4 O (2 at 1.93, 1 at 2.00 and 1 at 2.72 Å), 4 Pd (2 at 2.62, 1 at 3.05 and 1 at 3.06 Å) and 6 Ni (2 at 2.72, 2 at 2.86 and 2 at 3.03 Å). Pd1 has 2 O at 2.01 Å (170° apart) and 6 Pd (2 at 2.70, 2 at 2.75 and 2 at 3.03 Å). Pd2 has 6 Pd (2 at 2.61, 2 at 2.70 and 2 at 3.03 Å) and 6 Ni (4 at 2.62 and 2 at 3.06 Å). O has 4 Ni (2 at 1.93, 1 at 2.00 and 1 at 2.72 Å) and 1 Pd at 2.01 Å.", "The other values and the later notes are of the crystal, and not of that form.", "The formation energy is relative to ferromagnetic fcc Ni, fcc Pd (ferromagnetic in r²SCAN, unlike the real metal; the moments lower that metal by about 10 meV per Pd atom) and O₂ molecules.", "In its magnetic order, a distortion strains the crystal by up to 0.2%, which is averaged out in the structure that is given."]}, "run_times": {"relaxation_and_ground_state": ["The learned potential PET-OMat, first guess at the structure, which DFT may not use (12 atoms): 8 s on 4 vCPUs (Intel Xeon).", "r²SCAN single point, 8 runs (12 atoms): from 11 s (336 k-points, light settings) to 31 s (300 k-points, spin-polarised, light settings) on 4 vCPUs (AMD EPYC), summing to 2.6 min.", "r²SCAN single point, 39 runs (spin-polarised): from 8 s (12 atoms, 384 k-points, light settings) to 66 s (24 atoms, 150 k-points, light settings) on 16 vCPUs, summing to 15 min.", "r²SCAN relaxation, 10 runs (spin-polarised): from 9 s (12 atoms, 120 k-points, 2 steps) to 1.8 min (24 atoms, 192 k-points, 7 steps) on 16 vCPUs, summing to 8.7 min.", "r²SCAN single point with band energies (6 atoms, 1,152 k-points, bands at 804 k-points, spin-polarised): 19 s on 16 vCPUs (AMD EPYC).", "Together these used 6.5 vCPU-hours."]}}